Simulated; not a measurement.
{"formula": "U3CrSb5", "space_group": "P6_3/mcm", "property": "relaxed structure and formation energy", "method": {"name": "r²SCAN", "program": "dft", "known_error": "On compounds of Pa to Cm in our tests, with or without rVV10, it missed over 50 measured formation enthalpies by 0.07 to 0.08 eV per atom and 147 volumes by 2.2% on average. Its competing phases and elements may have used any of our builds. Put on one zero, their energies agreed within 0.13 meV per atom in nine of ten, but about one magnetic run in fifty ended in another state."}, "notes": ["A learned potential took the relaxation's first steps, and DFT finished it. No distortion of lower symmetry was looked for, except any that an order of spins or orbitals brings, so the crystal may be unstable against one.", "The values with spin–orbit coupling rest on a further run, with no atom moved and the spins started along c. All the others leave it out. With Pa to Cm we haven't tested the coupling's effect on the formation energy against measurement, and it can differ much between functionals and between programs.", "The hull is built from a list of measured and predicted phases of these elements, in the same method. Most of those were relaxed by a learned potential and then loosely by DFT, which in a few left the potential's cell as it was.", "In our tests the cohesive energies of 22 transition metals missed by 0.4 eV per atom on average, and a compound carries its elements' errors in proportion.", "In our tests the cohesive energies of Th to Cm missed by up to 1 eV per atom.", "The states at the Fermi level are averaged over about 0.1 eV.", "A label such as Sb1 counts that element's sites, in the structure's order.", "Our list of phases has no other structure of this formula, so none was compared.", "r²SCAN puts the magnetic metals Cr, Fe and Co too low in energy beside many of their compounds, so one that has been made can seem unstable, most of all where that element is among its competing phases. In our tests, the formation energies of CoSb, Co₂P, Zr₂Co, HfCo₂, FeGe, FeSi and Cr₃Si lay about 0.1 to 0.2 eV per atom above measured ones, but those of Pt's alloys with Cr or Fe (CrPt₃, FePt, FePt₃ and Fe₃Pt) lay about as far below.", "A partly filled 5f shell has several states in r²SCAN, and a calculation can end in one that is up to 0.1 eV per atom above the lowest, with another gap and another ranking of the magnetic orders. In our tests, r²SCAN's volumes for metals with moments on uranium ran from 4% too small to 7% too large.", "The moments on uranium are the spins alone, without the orbital moment, which opposes the spin and is usually as large or larger. The real moments on uranium, and their order, may be quite different, and in many such metals they vanish.", "Uranium has no stable isotope, so this crystal is radioactive.", "DFT can miss strong correlation in the 5f bands of uranium, so the real states at the Fermi level may be quite different.", "r²SCAN can give a metal moments that are too large, or that the real one lacks, and can choose the wrong order."], "structure": {"cell": {"a": 9.258, "c": 6.199}, "sites": [["U", "6g", 0.3867, 0, 0.25], ["Cr", "2b", 0, 0, 0], ["Sb", "4d", "1/3", "2/3", 0], ["Sb", "6g", 0.7431, 0, 0.25]], "relaxed_in": "r²SCAN", "before_relaxation": {"source": "a calculated one from the Materials Project", "left_out_as_compressed": true, "compared_with": "the relaxed cell, which is over 3% larger"}}, "values": {"formation_energy_eV_per_atom": -0.564, "energy_above_hull_meV_per_atom": 0, "cohesive_energy_eV_per_atom": 4.19, "band_gap_eV": 0.0, "states_at_fermi_level_per_eV_per_atom": 0.7, "unenhanced_sommerfeld_coefficient_mJ_per_K2_per_mol_of_atoms": 1.66, "density_g_per_cm3": 9.92, "volume_Å3_per_atom": 25.56, "magnetic_order": "ferromagnetic", "kind_of_order_is_decided_in_this_method": true, "net_moment_μB_per_formula_unit": 10.99, "formation_energy_with_spin_orbit_eV_per_atom": -0.563, "band_gap_with_spin_orbit_eV": 0.0, "states_at_fermi_level_with_spin_orbit_per_eV_per_atom": 0.68, "dimensions_of_bonding": 3, "is_polar": false, "nearest_neighbours_Å": {"Cr–Sb": 2.84, "Sb–Sb": 3.1, "U–Sb": 3.16}, "neighbours": {"U": "9 Sb at 3.16 to 3.32 Å and 2 U at 3.74 Å", "Cr": "6 Sb at 2.84 Å and 2 Cr at 3.10 Å", "Sb1": "2 Sb at 3.10 Å and 6 U at 3.26 Å", "Sb2": "2 Cr at 2.84 Å (66° apart) and 5 U (2 at 3.16, 1 at 3.30 and 2 at 3.32 Å)"}, "shortest_distances_of_other_pairs_Å": {"U–Cr": 3.9}, "lowest_mixture_of_other_formulas": [{"formula": "U4Sb5", "space_group": "P6_3/mcm", "share_of_atoms": 0.667, "formation_energy_eV_per_atom": -0.675, "structure_is_by_analogy": true}, {"formula": "CrSb", "space_group": "P6_3/mmc", "share_of_atoms": 0.222, "formation_energy_eV_per_atom": -0.147, "structure_is_from": "the Materials Project"}, {"formula": "USb2", "space_group": "P4/nmm", "share_of_atoms": 0.111, "formation_energy_eV_per_atom": -0.552, "structure_is_from": "the Materials Project"}], "energy_above_that_mixture_meV_per_atom": -20}, "notes_on_the_results": {"notes": ["The formation energy is relative to α-U, antiferromagnetic bcc Cr and rhombohedral Sb.", "The relaxed crystal is itself among the listed phases, one from the Materials Project, and the Materials Project or the COD lists a sample in its space group."]}, "run_times": {"relaxation_and_ground_state": ["r²SCAN single point (18 atoms, 36 k-points, spin-polarised): 35 s on 4 vCPUs (AMD EPYC).", "r²SCAN single point, 8 runs (spin-polarised): from 22 s (18 atoms, 175 k-points, light settings) to 4.8 min (36 atoms, 144 k-points, light settings) on 16 vCPUs (AMD EPYC), summing to 10 min.", "r²SCAN relaxation, 3 runs (spin-polarised): from 3.9 min (18 atoms, 96 k-points, 6 steps) to 14 min (36 atoms, 40 k-points, 6 steps) on 16 vCPUs (AMD EPYC), summing to 22 min.", "r²SCAN single point, 6 runs (spin-polarised, light settings): from 61 s (18 atoms, 175 k-points) to 6.6 min (36 atoms, 126 k-points) on 16 vCPUs (AMD EPYC), summing to 18 min.", "r²SCAN single point with band energies (18 atoms, 216 k-points, bands at 72 k-points, spin-polarised): 67 s on 16 vCPUs (AMD EPYC).", "r²SCAN single point with density of states (18 atoms, 80 k-points, 640-point k-mesh for the density of states, spin-polarised): 32 s on 16 vCPUs (AMD EPYC).", "r²SCAN+SOC single point with density of states (18 atoms, 80 k-points, 640-point k-mesh for the density of states): 1.8 min on 16 vCPUs (AMD EPYC).", "Together these used 14 vCPU-hours."]}}